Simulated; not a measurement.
{"formula": "Ba2SrAg", "space_group": "P2_12_12_1", "property": "Bader charges", "method": {"name": "r²SCAN, with Bader's analysis of the density", "program": "our DFT code", "known_error": "In our tests on over 100 crystals, our DFT code's and VASP's mean charges of an element differed by 0.01 e in the median, and by about 0.3 e at most, in perchlorates, where our DFT code's match a calculation with all the electrons."}, "notes": ["A Bader charge is not an oxidation state: in a salt it's usually smaller, and in an alloy it also counts how the atoms share the space.", "Our own script averages the atoms' charges, and gives any maximum of the density on a bond between two like atoms of a non-metal or metalloid to those atoms.", "The remaining notes are on the crystal's structure and ground state.", "r²SCAN can give a metal moments that are too large, or that the real one lacks, and can choose the wrong order."], "caution": "Some of these results are doubtful; see the notes after them.", "values": {"mean_charges_e": null}, "structure": {"cell": {"a": 7.819, "b": 8.535, "c": 11.558}, "sites": [["Ba", "4a", 0.0642, 0.1834, 0.0755], ["Ba", "4a", 0.0901, 0.1754, 0.4348], ["Sr", "4a", 0.0884, 0.4579, 0.7489], ["Ag", "4a", 0.2087, 0.8784, 0.2379]], "relaxed_in": "r²SCAN", "starting_structure": "a calculated one from the Alexandria database"}, "ground_state": {"method": "r²SCAN", "program": "our DFT code", "energy_above_hull_meV_per_atom": 14, "magnetic_order": "ferromagnetic", "kind_of_order_is_decided_in_this_method": false}, "notes_on_the_results": {"notes": ["A run for this analysis departs from the ground state's: a moment differs by 0.55 μB. So one of the two isn't converged, or they are in different states. For that reason its figures, which follow, don't count as the crystal's values.", "Bader charges, in e, as each element's mean: Ba +0.73, Sr +0.47 and Ag −1.93.", "The atoms' regions have mean volumes, in Å³, of: Ba 44.8, Sr 46.9 and Ag 56.4.", "The remaining notes are on the crystal's structure and ground state.", "The crystal's relaxation began in space group Pnma with 16 atoms in the primitive cell, and didn't keep that symmetry.", "The magnetic order is undecided, since a rougher run with opposed spins, which are slight within the atomic spheres, ended near or below parallel spins and wasn't followed up."]}, "run_times": {"this_property": ["Our DFT code, r²SCAN single point with Bader charges (16 atoms, 120 k-points, spin-polarised): 24 min on 16 vCPUs (AMD EPYC)."]}}